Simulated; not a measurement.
{"formula": "LaAu2AlSn", "space_group": "P4/nmm", "property": "orbital make-up of the electronic states", "method": {"name": "r²SCAN, with Löwdin's projections of the states", "program": "our DFT code", "known_error": "In our tests on 61 crystals, our DFT code and VASP agreed within 0.05 eV on a centre and 1 point on a share nine times in ten, but another choice of orbitals often changes a share by 10 to 60% of itself, and typically moves a centre by 0.1 eV, or by 0.3 for an early metal's d and 0.7 for a metal's p."}, "notes": ["Our DFT code projects the states on free atoms' orbitals, made orthogonal by Löwdin's method, and our own script averages over energy, so counts and shares are approximate.", "A shell's centre is the mean energy of the middle 80% of its filled states, over all its element's atoms, and its marks are the means around their 10% and 90% points. Its count includes its share of the bonds, so a formally empty shell has one too.", "Energies are from the Fermi level, and states are counted down to −12 eV, or −17 for La 5d, Al 3p, Sn 5s and Sn 5p. A shell may have gaps between its marks, so its centre is a mean and needn't be a level. Weight in a distant band can pull a mark far out, and the centre too.", "Densities of states are of both spins, and are converged to about 5%, except beside narrow peaks and in dips. Those at the Fermi level are averaged over about 0.1 eV, so beside a steep edge they take in its tail.", "The rest of the states lies in shells that aren't named, such as most elements' outer s, or in no orbital, as between the atoms. Most metals' empty p shells aren't projected on, so their neighbours' counts and shares take in part of that weight.", "The d shell of La is wide enough to take in part of the neighbours' states, so its weight in the filled states and at the Fermi level can be too high.", "The f shell of La is empty in the free atom, so its count is mixed in from other states, and its weight in the filled states and at the Fermi level depends much on the projection.", "These states are calculated without spin–orbit coupling, which would split Au 5d and Sn 5p."], "values": {"filled_shells": {"La 5d": {"electrons_per_atom": 2.2, "centre_eV": -2.27, "lower_mark_eV": -6.9, "upper_mark_eV": -0.3}, "La 4f": {"electrons_per_atom": 0.2, "centre_eV": -1.71, "lower_mark_eV": -5.6, "upper_mark_eV": -0.2}, "Au 5d": {"electrons_per_atom": 9.6, "centre_eV": -5.28, "lower_mark_eV": -6.3, "upper_mark_eV": -3.8}, "Al 3p": {"electrons_per_atom": 2.3, "centre_eV": -3.16, "lower_mark_eV": -7.1, "upper_mark_eV": -0.6}, "Sn 5s": {"electrons_per_atom": 1.5, "centre_eV": -7.78, "lower_mark_eV": -9.6, "upper_mark_eV": -2.4}, "Sn 5p": {"electrons_per_atom": 3.0, "centre_eV": -3.11, "lower_mark_eV": -6.2, "upper_mark_eV": -0.6}}, "states_at_the_fermi_level_per_eV_per_atom": 0.36, "mean_states_per_eV_per_atom_in_ranges_from_the_fermi_level": {"−1.5 to 0 eV": 0.52, "−0.3 to 0 eV": 0.37, "0 to 0.3 eV": 0.33, "0 to 1.5 eV": 0.36}, "shares_at_the_fermi_level_percent": {"La 5d": 38, "Sn 5p": 18, "Al 3p": 15, "Au 5d": 8, "La 4f": 6, "Sn 5s": 2, "the rest": 13}, "states_at_the_fermi_level_per_eV_per_atom_of_its_element": {"La 5d": 0.68, "La 4f": 0.099, "Au 5d": 0.076, "Al 3p": 0.28, "Sn 5s": 0.032, "Sn 5p": 0.32}}, "structure": {"origin_choice": 2, "cell": {"a": 4.532, "c": 10.958}, "sites": [["La", "2c", 0.25, 0.25, 0.2531], ["Au", "2a", 0.75, 0.25, 0], ["Au", "2c", 0.25, 0.25, 0.6126], ["Al", "2b", 0.75, 0.25, 0.5], ["Sn", "2c", 0.25, 0.25, 0.857]], "relaxed_in": "r²SCAN", "starting_structure": "a calculated one from the Open Quantum Materials Database"}, "ground_state": {"method": "r²SCAN", "program": "our DFT code", "energy_above_hull_meV_per_atom": 0, "magnetic_order": "none"}, "notes_on_the_results": {"notes": ["Within 1.5 eV of the Fermi level the density of states, per eV and atom and averaged over about 0.1 eV, is highest (0.88) at the upper end of that range. Within 1.5 eV of the Fermi level it is lowest (0.26) at +0.90 eV."]}, "run_times": {"this_property": ["Our DFT code, r²SCAN single point with density of states (10 atoms, 256 k-points, 1,350-point k-mesh for the density of states): 21 s on 16 vCPUs (AMD EPYC)."]}}